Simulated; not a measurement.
{"material": "amorphous Zr₃₆Ti₂₇Hf₂₂Y₁₅ oxide", "nominal_atomic_percent": {"Hf": 7.52, "O": 65.81, "Ti": 9.23, "Y": 5.13, "Zr": 12.31}, "how_its_cells_were_made": "The learned potential PET-MAD-S 1.6 cooled 6 melts of about 99 atoms (starting temperature 3900 to 4400 K) at 86 to 96 K/ps, with its pressure corrected to DFT's, to 45% of their starting temperature, and then to 300 K in a few ps. VASP, in r²SCAN+rVV10 without spin, then relaxed each glass's atoms and volume at 0 K. Springs kept the hot anions from pairing. So fast a quench leaves more disorder than a real glass has, and the composition may really crystallise or unmix.", "cell": "Number 5 of 6. One cell's values scatter about the glass's.", "atoms_in_the_cell": {"Hf": 7, "O": 65, "Ti": 9, "Y": 6, "Zr": 12}, "structure": {"method": "A learned potential's quench, last relaxed in r²SCAN+rVV10 by our DFT code.", "cubic_cell_side_angstrom": 10.84, "positions_angstrom": {"Hf": [[0.68, 9.12, 7.46], [8.4, 8.77, 8.8], [2.81, 3.85, 8.05], [2.42, 7.21, 2.62], [6.16, 10.49, 10.29], [5.98, 0.08, 3.8], [3.03, 0.55, 5.34]], "O": [[1.67, 7.4, 7.11], [4.55, 10.3, 8.57], [7.13, 9.23, 3.58], [1.04, 4.26, 7.27], [10.55, 3.2, 4.87], [9.36, 1.39, 6.66], [1.75, 7.13, 0.3], [4.19, 7.16, 1.62], [7.59, 2.65, 8.49], [2.58, 1.76, 8.99], [9.57, 0.39, 1.5], [7.55, 8.62, 6.82], [0.3, 5.76, 5.39], [4.72, 1.21, 6.64], [1.37, 8.4, 4.07], [7.46, 3.27, 5.81], [6.79, 0.09, 1.41], [1.97, 3.64, 3.69], [6.43, 8.63, 9.42], [8.37, 10.13, 10.36], [4.61, 10.0, 5.27], [5.43, 1.5, 9.95], [9.51, 4.14, 7.8], [1.97, 0.36, 3.61], [4.12, 7.55, 9.94], [1.34, 9.53, 9.38], [9.57, 8.43, 3.43], [10.19, 7.68, 8.56], [1.47, 0.49, 0.58], [4.25, 10.29, 0.3], [7.16, 10.82, 8.3], [9.95, 1.61, 9.6], [7.1, 0.04, 5.55], [9.76, 5.32, 0.89], [6.77, 7.47, 1.65], [8.44, 6.12, 6.85], [4.79, 3.21, 8.21], [5.11, 4.85, 0.03], [7.67, 2.78, 0.41], [3.35, 5.72, 8.43], [0.53, 6.37, 2.83], [10.19, 8.43, 5.95], [7.23, 1.64, 3.44], [2.48, 3.97, 10.06], [4.86, 4.12, 3.6], [3.3, 2.26, 1.32], [3.32, 4.72, 6.05], [2.43, 2.37, 6.1], [6.68, 6.84, 4.57], [0.13, 5.45, 9.41], [2.69, 5.12, 1.76], [4.71, 9.66, 2.78], [9.23, 2.78, 2.75], [9.63, 0.15, 4.31], [1.89, 10.32, 6.51], [7.33, 5.0, 9.29], [9.87, 10.2, 8.32], [3.67, 7.05, 4.27], [5.11, 7.79, 6.81], [8.5, 7.49, 10.45], [6.01, 5.19, 6.76], [0.48, 3.05, 0.65], [10.49, 8.91, 0.77], [2.29, 9.18, 1.78], [4.33, 1.34, 3.67]], "Ti": [[0.0, 7.34, 4.38], [1.96, 2.29, 0.02], [6.74, 6.81, 6.3], [8.16, 1.62, 1.76], [3.46, 3.71, 2.64], [7.76, 4.32, 7.39], [1.29, 3.76, 5.47], [8.71, 1.13, 8.22], [4.26, 1.29, 8.46]], "Y": [[9.56, 3.79, 10.07], [5.18, 3.4, 5.64], [6.33, 6.74, 10.53], [0.04, 4.2, 2.49], [8.3, 9.01, 1.55], [0.3, 10.1, 2.79]], "Zr": [[10.54, 10.64, 10.42], [8.83, 2.07, 4.78], [3.35, 0.19, 2.07], [5.45, 7.76, 3.13], [6.18, 3.42, 9.92], [10.49, 6.87, 10.74], [10.52, 5.91, 7.42], [8.6, 9.46, 5.05], [3.43, 6.67, 6.48], [2.87, 8.91, 10.58], [3.27, 5.78, 10.61], [5.75, 9.87, 6.94]]}}, "density": {"method": "The volume that VASP's r²SCAN+rVV10 gave after the learned potential's quench.", "known_error": "It was 4% from the measured density (root mean square) in 45 oxide glasses and dense films.", "g_per_cm3": 5.67}, "thermal_conductivity": {"method": "Calculated by the harmonic theory of Allen and Feldman, in r²SCAN+rVV10 without spin, by our plane-wave PAW DFT code. That relaxed the cell's atoms again at its volume, to 0.003 eV/Å, and found its force constants by perturbation theory, at 500 eV and Γ. They were interpolated to 4×4×4 wavevectors, with the long-ranged forces of the Born charges. A mode's diffusivity sums its couplings to the others by the heat flux, and we gave that sum's delta function a Gaussian's standard deviation of 1.1 meV, which is four spacings of the lower half of the modes. The modes have Bose–Einstein statistics, and the structure is frozen at every temperature. Anharmonicity, the long free paths of sound waves, any electrons' heat and a film's interfaces are left out.", "known_error": "It usually reads low, and it failed its check on films. For about 55 bulk oxide glasses at room temperature, it gave a median 0.8 of the measured value, and 0.65 to 1.1 for eight in ten. About a quarter of those were measured as diffusivities, which we multiplied by our own heat capacities. For 19 oxide and nitride films the median was 0.8 too, but that range was 0.5 to 1.6, and it predicted the changes between one laboratory's films no better than assuming none. In–Zn and In–Ga–Zn oxides read 0.45 to 0.75, and no oxide of Hf or Zr could be checked. Other temperatures are nearly unchecked, and the cold values can be much lower still, as Si₃N₄'s was at 100 K.", "at_300_k_w_per_m_k": 0.896, "along_x_y_and_z_at_300_k_w_per_m_k": [0.855, 0.898, 0.936], "by_temperature_w_per_m_k": {"100 K": 0.427, "150 K": 0.607, "200 K": 0.738, "250 K": 0.831, "300 K": 0.896, "400 K": 0.977, "500 K": 1.02, "600 K": 1.05}}, "dielectric_response": {"method": "Perturbation theory in r²SCAN+rVV10 by our DFT code, on a shifted 2×2×2 mesh, with the ions' part from the harmonic modes at Γ. One soft mode can dominate that part in a cell.", "known_error": "These weren't themselves checked against measurements. In 356 oxide cells both constants were a median 2% above those of a method in VASP, whose static constant erred by about 25% against measured oxides. That one was 1.6 to 1.8 times too high for five of nine films with much La or Zr, and only 0.4 to 0.6 of the four highest measured constants, those of Nb₂O₅, SrTa₂O₆, LaLuO₃ and a bismuth borate.", "electronic_dielectric_constant": 4.45, "static_dielectric_constant": 20.0, "mean_born_charges_e": {"Hf": 4.88, "O": -2.48, "Ti": 4.6, "Y": 3.95, "Zr": 5.18}}, "run_times": ["r²SCAN+rVV10 relaxation, perturbation theory with a field and Allen–Feldman sums in our DFT code (99 atoms): 659 s on 16 vCPUs (AMD EPYC)."]}